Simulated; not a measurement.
{"formula": "RbVO(P2O7)", "space_group": "P2_1/c", "property": "point defect", "of": {"defect": "O vacancy", "site": ["O", "4e", 0.0356, 0.0229, 0.8981]}, "method": {"name": "HSE06 supercell at one k-point, with the atoms held where r²SCAN left them after a search in PBEsol, and corrected for its size", "program": "VASP 6.6.1, with our DFT code for the band gap and the permittivities, our DFT code for the search for higher spins, and pydefect 0.10.1 for the correction", "known_error": "Seven anion vacancies' levels were 0.5 eV from measured ones on average."}, "notes": ["In such a compound of V, HSE06's gap may be too wide as well as too narrow, and the levels' depths err with it.", "The remaining notes are on the crystal's structure and ground state.", "In our tests on thirteen oxides of pentavalent V, the gap in r²SCAN was from 13% narrower than the measured one to 30% wider, and more often wider."], "caution": "Some of these results are doubtful; see the notes after them.", "structure": {"cell": {"a": 4.694, "b": 9.078, "c": 16.617, "beta": 91.62}, "sites": [["Rb", "4e", 0.1487, 0.1654, 0.4187], ["V", "4e", 0.1033, 0.0851, 0.1656], ["P", "4e", 0.3515, 0.0879, 0.7416], ["P", "4e", 0.4077, 0.7043, 0.9002], ["O", "4e", 0.0356, 0.0229, 0.8981], ["O", "4e", 0.0958, -0.0185, 0.7415], ["O", "4e", 0.1615, 0.739, 0.3459], ["O", "4e", 0.2846, 0.253, 0.2554], ["O", "4e", 0.3501, 0.1825, 0.0922], ["O", "4e", 0.3201, 0.6427, 0.9781], ["O", "4e", 0.4141, 0.5335, 0.7003], ["O", "4e", 0.4647, 0.0686, 0.6516]], "relaxed_in": "r²SCAN", "starting_structure": "a measured one from the Crystallography Open Database"}, "values": {"host_band_gap_eV": 3.49, "stable_charges": [2, 1, 0], "further_charges_may_be_stable": true, "transition_levels": [{"charges": "+2/+1", "above_valence_band_eV": null, "below_conduction_band_eV": null}, {"charges": "+1/0", "above_valence_band_eV": 2.22, "below_conduction_band_eV": 1.27}]}, "ground_state": {"method": "r²SCAN", "program": "our DFT code", "energy_above_hull_meV_per_atom": 0, "magnetic_order": "none"}, "notes_on_the_results": {"notes": ["Charges from +2 to 0 were calculated, in a supercell of 96 atoms whose images lie 9.4 Å apart. There, at one mean-value k-point, away from Γ, VASP relaxed eight defect structures with PBEsol, and then, with r²SCAN, the best at each charge that the defect held. A relaxation stops, often at its first step in the second functional, once it is predicted to gain under 4 meV more in the first or 8 meV in the second, and that gain is counted. One that runs out of steps may have up to 50 meV left. The size correction (after Kumagai and Oba) uses a static permittivity of 5.5 to 11.6 by axis. Of three sites it is on the one that is lowest at a charge of +2, by 0.12 and 1.30 eV in PBEsol. Its other charges were started only there, and on another site its levels may differ. Of the eight sites that O has, only three were calculated.", "VASP then ran HSE06 on three of the defect's structures and on the perfect cell, with the atoms held. Those are the states that were stable in r²SCAN or might become so, and the hybrid hasn't tested any other charge. The valence-band top is the perfect cell's highest level, moved by r²SCAN's step from its k-point to the true top, and the gap of 3.5 eV is HSE06's by our DFT code.", "As the Fermi level rises through the gap, the defect's charge goes from +2 to +1, then 0. (+1/0) lies 2.22 eV above the valence-band top and 1.27 eV below the conduction-band bottom. No negative state was found to be stable in the gap.", "At a charge of +2, its nearest V (at first 1.57 Å away) moves about 0.55 Å outwards. At a charge of +1, with one unpaired electron and 90% of the atoms' spin on one V, its nearest V (at first 1.57 Å away) moves about 0.45 Å outwards. At a charge of 0, with two unpaired electrons and 95% of the atoms' spin on one V, its nearest V (at first 1.57 Å away) moves about 0.35 Å outwards.", "Where a closed shell's last filled and first empty orbitals lay close in energy and were at least partly localised, our DFT code relaxed it in r²SCAN both without spin and as a triplet. For the charge of +2, where they lay 0.18 eV apart, the triplet puts a hole into the valence band, and so isn't counted as a state of the defect; its total energy is 0.59 eV higher than the closed shell's. Our DFT code then ran HSE06 on both spins, each held at its own structure in r²SCAN. In HSE06 the triplet at +2 puts a carrier into a band. At the closed shell's structure instead, the triplet lies 0.91 eV higher than the closed shell. No state with opposed spins and no net moment was sought.", "At a charge of 0, HSE06 leaves a force of 1.2 eV/Å, net of any in the perfect cell, on an atom, so that state might gain up to some tenths of an eV by relaxing.", "No run was made at a negative charge, since the search stops where PBEsol shows no level of the defect's own for more electrons, so such a state isn't ruled out.", "Each charge's spin was chosen at a k-point that splits degenerate levels, and in PBEsol unless another came close there or a triplet was run as above, so a higher one may be the true one.", "At one or more charges, the potentials at the distant atoms, on which the correction for the supercell's size is aligned, disagree among themselves. So that correction is unusually uncertain there, and the values that it's likeliest to spoil aren't given.", "The remaining notes are on the crystal's structure and ground state.", "Learned potentials relaxed some other structures of this formula and put them higher, and DFT didn't calculate them, so one may still be lower."]}, "run_times": {"this_property": ["Our DFT code, r²SCAN single point (48 atoms, 16 k-points): 8 s on 16 vCPUs (AMD EPYC).", "Our DFT code, HSE06 single point (48 atoms, 20 k-points): 4.3 min on 32 vCPUs (Intel Xeon).", "Our DFT code, r²SCAN single point with band energies (48 atoms, 30 k-points, bands at 4 k-points): 14 s on 16 vCPUs (AMD EPYC).", "Our DFT code, r²SCAN DFPT Γ-point phonons, permittivity and Born charges with their ground state (48 atoms, 30 k-points, further k-points of its own for the field's response): 4.4 min on 16 vCPUs (AMD EPYC).", "pydefect, finite-size charge corrections, 13 runs: 2 to 5 s each on 4 vCPUs (AMD EPYC), summing to 44 s.", "Our DFT code, r²SCAN relaxation of a supercell's atoms, to compare its spins, 2 runs (95 atoms, 1 k-point): 3.5 min (4 steps) and 16 min (spin-polarised, 7 steps) on 4 vCPUs (Intel Xeon).", "Our DFT code, HSE06 single point of a supercell, to compare its spins, 3 runs (95 atoms, 1 k-point): from 4.5 min to 37 min (spin-polarised) on 4 vCPUs (Intel Xeon), summing to 52 min.", "Its runs, timed or not, include those on the perfect crystal, and the semilocal search for the defect's structures."]}}